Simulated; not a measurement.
{"material": "amorphous Si₈₀C₂₀ at 2.241 g/cm³", "family": "covalent amorphous films", "design": {"base": "Si", "second": "C", "second_percent": 20, "third": null, "third_percent": 0, "fourth": null, "fourth_percent": 0, "packing": 93}, "nominal_atomic_percent": {"C": 20.0, "Si": 80.0}, "method": "One cell of this glass, which learned potentials quenched from the melt and DFT then relaxed. One cell's values scatter about the glass's. Springs hindered gas molecules from forming while it was hot, and where there is Si they also hinder any O from bonding to C or H. The density is an input. So fast a quench leaves far more dangling bonds than a real film has, and the composition may really crystallise or unmix. VASP then calculated the cells in r²SCAN+rVV10 at one k-point, without spin. A cell counts as relaxed if no force is over 0.15 eV/Å. A learned potential proposes how the ions follow a strain or a field, and directions in which it slides are pinned. That can leave one cell's modulus a fifth too high. The moduli are Voigt's averages, an upper bound. Neighbours are counted within 0.4 Å of the sum of their covalent radii but not across four-membered rings, and their means are over the atoms other than hydrogen. The mean bond length averages each kind of bond's median, and leaves out bonds to hydrogen. The formation energy is from the elements' crystals and molecules, whose runs had their own cutoff and k-meshes, with no correction. The electrons' responses are plain r²SCAN's. The spectrum is of independent electrons on a finer mesh, with the empty bands raised by HSE06's shift. The index is at 633 nm, from ε∞ in a finite field, with that spectrum's dispersion. A defect's absorption can pull a cell's index below √ε∞.", "check_against_measurements": {"summary": "Against measurements on deposited films, at their measured densities, this method's mean error, and its root-mean-square error in a change, were: Young's modulus 15% high and 31% (9 cases, and 4 with no value); index 31% high and 76% (10 cases, and 7 with no value); dielectric constant κ 4% low and 23% (13 cases, and 1 with no value). Over amorphous materials of all sorts, they were 1% high and 2% for 50 bond lengths, and 1% high and 13% for 53 coordination numbers. The index did no better than predicting no change. No formation energy or thermal conductivity was compared.", "properties": {"Young's modulus": {"bar": "missed, with an error in a change of 31%, against a bar of 22% and 143% for predicting no change", "least_change_taken_as_resolved": "37%"}, "dielectric constant κ": {"bar": "missed, with an error in a change of 23%, against a bar of 15% and 40% for predicting no change", "least_change_taken_as_resolved": "27%"}, "mean bond length": {"bar": "missed, with an error in a change of 2.7% among films, against a bar of 2% and 22% for predicting no change", "least_change_taken_as_resolved": "4%"}, "mean coordination number": {"bar": "missed, with an error in a change of 13% (15% among films), against a bar of 10% and 69% for predicting no change", "least_change_taken_as_resolved": "17%"}}, "failed": {"refractive index": "an error in a change of 76%, against a bar of 3.5% and 18% for predicting no change"}}, "atoms_in_the_cell": {"C": 20, "Si": 80}, "density_g_per_cm3": 2.241, "youngs_modulus_gpa": 129.827, "mean_coordination": 3.92, "mean_bond_length_angstrom": 2.226, "formation_energy_ev_per_atom": 0.289, "pressure_gpa": -7.288, "bulk_modulus_gpa": 61.71, "shear_modulus_gpa": 56.478, "hse06_gap_between_levels_at_gamma_ev": 0.211, "failures": ["It gave no response to a field. Its ε∞ was very uneven or far too large, as a level in the gap can make it, and is left out."], "structure_from_the_learned_potential": {"cubic_cell_side_angstrom": 12.26, "positions_angstrom": {"C": [[12.056, 0.47, 9.246], [1.321, 8.118, 7.276], [2.414, 11.458, 10.474], [0.938, 8.842, 4.73], [1.514, 4.319, 0.831], [1.844, 8.978, 0.246], [3.824, 8.057, 5.891], [1.569, 2.499, 10.432], [2.932, 11.19, 5.222], [11.93, 11.262, 12.015], [2.547, 1.0, 7.942], [1.785, 1.062, 0.803], [9.859, 10.656, 8.737], [4.181, 11.288, 0.913], [0.489, 11.076, 6.997], [10.908, 8.556, 7.038], [4.248, 1.812, 11.563], [1.281, 10.954, 2.527], [12.2, 9.471, 9.732], [3.575, 9.043, 3.043]], "Si": [[8.715, 1.271, 4.665], [6.935, 8.949, 7.477], [10.85, 1.175, 1.939], [6.689, 7.343, 9.352], [7.17, 6.043, 4.885], [3.202, 0.221, 11.983], [10.245, 9.315, 10.055], [0.042, 7.982, 8.577], [4.821, 0.31, 2.328], [0.902, 7.098, 5.629], [6.418, 4.944, 8.831], [10.562, 2.564, 3.797], [10.537, 3.365, 8.569], [6.722, 11.614, 10.456], [4.799, 2.526, 0.97], [9.632, 5.451, 7.798], [6.729, 6.86, 0.908], [6.95, 9.044, 1.875], [4.287, 3.97, 8.644], [9.776, 11.446, 5.372], [1.079, 5.798, 9.487], [0.602, 3.509, 9.137], [11.972, 0.038, 5.776], [3.954, 5.386, 3.43], [7.354, 3.183, 10.209], [9.238, 11.735, 1.717], [1.025, 10.195, 11.154], [2.55, 1.483, 2.53], [5.75, 8.081, 5.537], [8.7, 1.913, 8.748], [8.881, 6.291, 12.078], [10.789, 6.872, 6.186], [9.436, 6.543, 4.233], [10.281, 10.261, 12.257], [7.554, 4.565, 6.781], [2.354, 11.551, 7.067], [11.756, 11.011, 8.61], [0.207, 9.495, 3.128], [9.122, 8.415, 2.787], [10.368, 7.962, 0.864], [5.623, 1.485, 10.301], [7.056, 3.162, 1.607], [1.624, 12.083, 4.067], [3.451, 10.437, 8.857], [2.8, 9.28, 4.764], [5.791, 0.478, 6.653], [2.941, 3.756, 2.024], [7.644, 2.086, 6.603], [5.389, 7.965, 11.457], [0.502, 7.911, 1.343], [3.132, 8.163, 7.706], [10.805, 2.393, 12.214], [5.406, 9.462, 3.63], [7.373, 0.93, 2.599], [3.328, 7.323, 2.307], [10.657, 4.789, 2.98], [5.736, 10.274, 0.069], [2.78, 10.115, 1.66], [2.307, 5.309, 11.614], [11.065, 0.419, 10.887], [0.41, 5.503, 1.88], [11.777, 1.611, 7.643], [3.293, 3.264, 10.663], [10.211, 10.33, 3.379], [2.968, 5.784, 8.011], [4.339, 1.64, 8.099], [5.798, 10.898, 8.354], [0.27, 9.371, 6.382], [4.736, 11.639, 4.649], [1.673, 2.528, 7.071], [9.038, 12.02, 9.767], [8.701, 3.81, 12.153], [0.412, 12.107, 1.284], [3.133, 7.525, 12.224], [0.945, 2.633, 12.236], [9.373, 9.759, 7.184], [6.301, 5.216, 2.779], [1.625, 0.755, 9.575], [9.032, 7.071, 9.794], [3.092, 6.251, 5.606]]}}, "structure_relaxed_by_dft": {"cubic_cell_side_angstrom": 12.26, "positions_angstrom": {"C": [[12.059, 0.486, 9.212], [1.307, 8.071, 7.288], [2.408, 11.465, 10.455], [0.935, 8.826, 4.734], [1.502, 4.317, 0.844], [1.834, 8.965, 0.249], [3.826, 8.067, 5.916], [1.586, 2.516, 10.442], [2.926, 11.201, 5.218], [11.925, 11.278, 12.003], [2.55, 1.048, 7.915], [1.784, 1.062, 0.793], [9.861, 10.668, 8.719], [4.173, 11.273, 0.9], [0.507, 11.045, 7.001], [10.902, 8.55, 7.041], [4.263, 1.804, 11.565], [1.268, 10.95, 2.52], [12.196, 9.476, 9.736], [3.569, 9.043, 3.049]], "Si": [[8.721, 1.235, 4.708], [6.941, 8.945, 7.465], [10.839, 1.159, 1.912], [6.696, 7.341, 9.333], [7.143, 6.032, 4.894], [3.197, 0.222, 11.971], [10.237, 9.332, 10.043], [0.047, 7.973, 8.613], [4.799, 0.296, 2.334], [0.889, 7.076, 5.624], [6.41, 4.94, 8.838], [10.516, 2.547, 3.773], [10.606, 3.34, 8.523], [6.737, 11.63, 10.446], [4.815, 2.483, 0.994], [9.657, 5.413, 7.764], [6.738, 6.85, 0.887], [6.946, 9.029, 1.872], [4.275, 3.985, 8.649], [9.742, 11.375, 5.355], [1.065, 5.836, 9.585], [0.687, 3.556, 9.119], [11.908, 12.237, 5.778], [3.927, 5.369, 3.475], [7.351, 3.188, 10.205], [9.247, 11.718, 1.72], [1.021, 10.201, 11.149], [2.547, 1.472, 2.524], [5.748, 8.078, 5.54], [8.732, 1.937, 8.762], [8.912, 6.272, 12.067], [10.781, 6.869, 6.172], [9.402, 6.553, 4.237], [10.264, 10.286, 12.242], [7.558, 4.57, 6.789], [2.359, 11.582, 7.07], [11.77, 11.015, 8.601], [0.198, 9.498, 3.144], [9.102, 8.408, 2.791], [10.349, 8.009, 0.853], [5.633, 1.499, 10.286], [7.086, 3.148, 1.635], [1.593, 12.064, 4.069], [3.446, 10.461, 8.853], [2.793, 9.277, 4.785], [5.805, 0.478, 6.679], [2.954, 3.743, 2.023], [7.663, 2.086, 6.634], [5.38, 7.966, 11.438], [0.459, 7.93, 1.335], [3.125, 8.19, 7.73], [10.803, 2.385, 12.19], [5.412, 9.449, 3.634], [7.418, 0.919, 2.652], [3.429, 7.331, 2.323], [10.637, 4.801, 3.035], [5.733, 10.271, 0.048], [2.773, 10.113, 1.658], [2.322, 5.322, 11.643], [11.07, 0.443, 10.848], [0.29, 5.485, 1.788], [11.815, 1.607, 7.507], [3.307, 3.28, 10.679], [10.2, 10.301, 3.371], [2.96, 5.839, 8.09], [4.346, 1.669, 8.09], [5.808, 10.899, 8.343], [0.282, 9.347, 6.397], [4.728, 11.653, 4.645], [1.631, 2.617, 7.076], [9.042, 12.036, 9.751], [8.717, 3.786, 12.145], [0.41, 12.116, 1.28], [3.134, 7.511, 12.233], [0.932, 2.632, 12.224], [9.37, 9.744, 7.178], [6.289, 5.217, 2.779], [1.622, 0.789, 9.547], [9.052, 7.06, 9.783], [3.077, 6.25, 5.658]]}}, "run_times": ["melt and quenches on learned NEPs in LAMMPS, and an anneal on PET-MAD-S 1.6, 6 runs (100 atoms): 3,184 to 3,440 s each on 4 vCPUs (AMD EPYC).", "r²SCAN+rVV10 relaxation in VASP, 6 runs (100 atoms): 458 to 1,112 s each on 16 vCPUs (AMD EPYC).", "r²SCAN response to a field in VASP, with no result, 3 runs: 56 to 92 s each on 16 vCPUs (AMD EPYC).", "r²SCAN+rVV10 elastic constants in VASP, 6 runs (100 atoms): 576 to 1,524 s each on 16 vCPUs (AMD EPYC, Intel Xeon).", "HSE06 levels in VASP, 4 runs (100 atoms): 108 to 175 s each on 16 vCPUs (AMD EPYC, Intel Xeon).", "r²SCAN optical spectrum in VASP, 4 runs (100 atoms): 333 to 805 s each on 16 vCPUs (AMD EPYC, Intel Xeon).", "r²SCAN response to a field in VASP (100 atoms): 1,235 s on 16 vCPUs (AMD EPYC).", "r²SCAN+rVV10 force constants in VASP (100 atoms): 326 s on 16 vCPUs (AMD EPYC)."]}